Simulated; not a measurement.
{"series": "The resistivity of foreign atoms on the Si site 6c (number 1) of CaSi2", "what_changes": "the foreign element", "about": "These values are gathered from the members' own records, and the series may have further members that aren't given here. A pair of members is compared in the methods that have both. The methods disagree on it if two put it in opposite orders, each by more than any stated margin, and it's otherwise too close to tell if one is within that margin. Signs are counted likewise. A percentage is null where the mean size is within the margin. Agreement between methods doesn't show that they're right.", "quantities": [{"quantity": "the added resistivity in the dilute limit, in µΩ·cm per at.%, as a mean over directions", "methods_and_checks": ["The cold residual resistivity of a lone relaxed defect, by plane-wave PAW DFT, with no spin–orbit coupling. This method passed its lab check on elemental metals. The main method differed from the measured residual resistivities of 67 solutes and vacancies, in 12 elemental metals, by 30% on average, where our limit for passing is 35%. The 6 vacancies were off by a factor of 1.6 on average (5 too high), and the 12 solutes in cobalt by a factor of 1.6 on average (11 too low). The worst was a magnetic solute, too low by a factor of 4.9 in r²SCAN, but within a quarter in three other functionals. The main method differed from 6 less certain values, among them Ru's only two, by a factor of 2.3 on average. We found no measurement for Rh, Ir or a compound."], "members": [{"member": "C", "r²SCAN": 40.1, "PBEsol": 27.3, "RPBE": 43.8, "LAK": 53.0}, {"member": "N off the middle of the Si site 6c (number 1)", "note": "In r²SCAN it lies 0.5 eV above two separate defects, N between the sites and a vacancy on the Si site 6c (number 1), so it's probably only metastable against parting into those.", "r²SCAN": 111.0, "PBEsol": 83.4, "RPBE": 110.0, "LAK": 140.0}, {"member": "O beside a vacancy on the Si site 6c (number 1)", "r²SCAN": 98.8, "PBEsol": 76.2, "RPBE": 92.4, "LAK": 123.0}, {"member": "Cl bound to a vacancy on the Si site 6c (number 1)", "r²SCAN": 114.0, "PBEsol": 82.7, "RPBE": 99.7, "LAK": 147.0}], "agreement": {"margin": 0.1, "all methods": {"on_each_member's_sign": {"agree": 4, "disagree": 0}, "on_each_pair's_order": {"agree": 5, "disagree": 1}}, "PBEsol against r²SCAN": {"on_each_member's_sign": {"agree": 4, "disagree": 0}, "on_each_pair's_order": {"agree": 5, "disagree": 1}, "mean_difference": -23.6, "mean_absolute_difference_as_percent_of_the_mean_size": 25.9, "mean_absolute_difference_in_changes_between_members_as_percent_of_their_mean_size": 25.9}, "RPBE against r²SCAN": {"on_each_member's_sign": {"agree": 4, "disagree": 0}, "on_each_pair's_order": {"agree": 5, "disagree": 1}, "mean_difference": -4.5, "mean_absolute_difference_as_percent_of_the_mean_size": 7.0, "mean_absolute_difference_in_changes_between_members_as_percent_of_their_mean_size": 25.4}, "LAK against r²SCAN": {"on_each_member's_sign": {"agree": 4, "disagree": 0}, "on_each_pair's_order": {"agree": 6, "disagree": 0}, "mean_difference": 24.8, "mean_absolute_difference_as_percent_of_the_mean_size": 27.2, "mean_absolute_difference_in_changes_between_members_as_percent_of_their_mean_size": 27.8}}}]}